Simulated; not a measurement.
{"formula": "HfV2", "space_group": "I4_122", "property": "surface energy and work function", "of": {"face": "(1 0 1)", "terminations": ["3 V, with Hf at 1.59 Å beneath it as cut", "Hf, with V at 0.53 Å beneath it as cut"]}, "method": {"name": "r²SCAN on a slab", "program": "dft", "known_error": "In our r²SCAN tests on four faces of Fe and Ni, work functions were 0.25 to 1.0 eV too low, and Fe's mean surface energy matched measurement; other magnets' are untested."}, "notes": ["The surface stress is rough: in our test on one face of a metal, it went from 0.8 to 1.9 N/m with the mesh and the thickness.", "The moments are sizes, for each element's outermost atoms, however deep those lie. Each is within a sphere whose radius is about 0.4 of its atom's shortest bond, so a change in that bond at the face changes the value by that alone.", "The cut breaks 38.0 Hf–V (2.92 to 3.18 Å), 12.7 V–V (2.52 to 2.70 Å) and 4.2 Hf–Hf (3.20 Å) bonds per nm², for the two new faces together.", "The slab's two sides differ, so its energy and stress are their means, and any pair of numbers is in the order of the terminations.", "The slab is bare and stoichiometric. A learned potential (PET-OMat) chose its cut and starting positions, from which r²SCAN relaxed it, with its middle held. A reconstruction may have been missed, and no other thickness was tried.", "The values leave out spin–orbit coupling.", "The remaining notes are on the crystal's structure and ground state.", "A real form can lie above another if it is made at high pressure or temperature. DFT can also misrank two forms, as r²SCAN puts rutile above anatase, and hcp Co above bcc.", "r²SCAN can give a metal moments that are too large, or that the real one lacks, and can choose the wrong order."], "caution": "Some of these results are doubtful; see the notes after them.", "structure": {"cell": {"a": 5.402, "c": 6.893}, "sites": [["Hf", "4a", 0, 0, 0], ["V", "8f", 0.5085, 0.25, 0.125]], "relaxed_in": "r²SCAN", "starting_structure": "a measured one from the Crystallography Open Database", "slab": {"atoms": 36, "thickness_A": 12.8, "surface_cell": {"a": 5.4, "b": 8.76, "gamma": 90.0}}}, "values": {"mean_surface_energy_J_per_m2": 2.14, "work_function_eV": [4.29, 3.7], "mean_tensile_surface_stress_averaged_over_directions_N_per_m": -0.1, "outer_atoms_move_out_from_slab_middle_A": [{"V": -0.15}, {"Hf": -0.26}], "moment_within_spheres_of_topmost_atoms_μB": [{"V": {"least": 1.05, "greatest": 1.93}}, {"V": 1.99}], "their_moment_within_spheres_in_the_crystal_μB": [{"V": 1.07}, {"V": 1.07}]}, "ground_state": {"method": "r²SCAN", "program": "dft", "energy_above_hull_meV_per_atom": 29, "magnetic_order": "antiferromagnetic"}, "notes_on_the_results": {"notes": ["The slab was started in the crystal's magnetic order, and no other was tried, but the spins of some V atoms near a face turned over.", "The remaining notes are on the crystal's structure and ground state.", "The crystal's structure is within 0.1 Å of space group I4_1/amd.", "The crystal's relaxation began in space group Fd-3m with 6 atoms in the primitive cell, and didn't keep that symmetry.", "Another structure of this formula, one built by analogy with a form of ZrV₂, in space group P6_3/mmc, lies 8 meV per atom below the crystal.", "Against the structure on which the magnetic orders were first compared, the lowest one's relaxation strains the crystal by up to 6.9% and shifts atoms by up to 0.04 Å."]}, "run_times": {"this_property": ["The learned potential PET-OMat, first guess at the structure, which DFT may not use (12 atoms): 10 s on 4 vCPUs (AMD EPYC).", "The learned potential PET-OMat, screening and relaxations of candidate slabs, 4 runs (at most 96 atoms): from 51 s (1 face) to 3.4 min (12 faces) on 16 vCPUs (AMD EPYC), summing to 7.2 min.", "r²SCAN relaxation in a fixed cell, 5 runs (spin-polarised, cell with vacuum): from 3.8 min (24 atoms, 49 k-points, 5 steps) to 39 min (72 atoms, 15 k-points, 16 steps) on 16 vCPUs (AMD EPYC), summing to 71 min.", "r²SCAN single point, 10 runs (spin-polarised): from 47 s (12 atoms, 10×10×10 k-mesh) to 12 min (72 atoms, 32 k-points, cell with vacuum) on 16 vCPUs (AMD EPYC), summing to 42 min.", "Together these used 32 vCPU-hours.", "These runs were for 5 cuts of its faces together."]}}